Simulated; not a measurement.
{"formula": "Y3Ag4MnS8", "space_group": "C2/m", "property": "lattice thermal conductivity", "of": {"temperature_K": 300}, "method": {"name": "the phonons' Boltzmann equation by relaxation times, with three-phonon and isotope scattering but none by spins, and wave-like tunnelling between branches, on forces from r²SCAN", "program": "The DFT code and phono3py 4.13, with our own scripts for the force constants", "known_error": "In our tests near 300 K, some in PBEsol, crystals that were too anharmonic for this method or had imaginary modes came out at 0.3 to 4 times the measured value."}, "notes": ["The crystal is taken as perfectly ordered, and any mixing of its elements on one kind of site, as in a solid solution, would usually lower the conductivity, and greatly if their masses differ widely.", "The forces are those of the ferromagnetic state that was calculated, at 0 K. Heat that the spins carry is left out, and so is their scattering of phonons. That scattering would lower the lattice's part, above all where the spins are disordered. In our test at 300 K, MnF₂, MnO and MnTe, and NiO and Fe₂O₃ with a U, came out at 0.7 to 1.4 times their measured conductivities, but Cr₂O₃ at 3.4 times.", "An element's sites are numbered in the order in which the structure lists them.", "The remaining notes are on the crystal's structure and ground state.", "r²SCAN can choose the wrong magnetic order, or give one to a crystal that really has none."], "caution": "Some of these results are doubtful; see the notes after them.", "values": {"conductivity_W_per_m_K": null}, "structure": {"cell": {"a": 13.088, "b": 7.788, "c": 7.978, "beta": 124.53}, "sites": [["Ag", "2a", 0, 0, 0], ["Ag", "2b", 0, 0.5, 0], ["Ag", "4f", 0.25, 0.25, 0.5], ["Y", "2c", 0, 0, 0.5], ["Y", "4e", 0.25, 0.25, 0], ["Mn", "2d", 0, 0.5, 0.5], ["S", "4i", 0.2269, 0, 0.2166], ["S", "4i", 0.2509, 0, 0.763], ["S", "8j", 0.0028, 0.2804, 0.2898]], "relaxed_in": "r²SCAN", "starting_structure": "a calculated one from the Alexandria database"}, "ground_state": {"method": "r²SCAN", "program": "dft", "energy_above_hull_meV_per_atom": 55, "magnetic_order": "ferromagnetic"}, "notes_on_the_results": {"notes": ["The conductivity isn't settled, since the fitted force constants give imaginary phonons, among them one of 33i cm⁻¹ at Γ, with 42% of its kinetic energy on Ag (23% on Ag3 and 18% on Ag1), 40% on Mn and 13% on S (11% on S1), so the crystal may be unstable at 0 K in this method, though the error from the fit or the k-points can be as large in a soft mode.", "With the imaginary modes simply left out, phono3py gives 0.56 W/(m K) at 300 K, as a mean over directions, with principal values from 0.32 to 0.68. That is by relaxation times and tunnelling, and without four-phonon scattering. It may be far off, and counts as no value. In our test in DFT, five real crystals with modes of up to 110i cm⁻¹ came out at 0.3 to 1.9 times their measured conductivities.", "Its harmonic spectrum, by frozen waves, leaves it unsettled whether any mode is imaginary. The lowest came out at 33i cm⁻¹ at Γ.", "The remaining notes are on the crystal's structure and ground state.", "The gap depends on the magnetic order: on the k-points of the final runs in r²SCAN, an order with opposed spins at +7.3 meV per Mn has a gap about 0.4 eV wider than the given order's.", "Calculated moments can open a gap as narrow as this crystal's in one that is really a metal, as r²SCAN's do in TaSe₂, though a real gap may also be wider."]}, "run_times": {"this_property": ["Drawing of randomly displaced supercells: 1 s on 4 vCPUs (AMD EPYC).", "r²SCAN single point, 90 runs (spin-polarised): from 24 s (48 atoms, 18 k-points) to 3.9 min (80 atoms, 16 k-points) on 16 vCPUs, summing to 2.5 h.", "phono3py, harmonic phonons, after a fit of force constants to given forces (16 atoms, 490 q-points): 79 s on 16 vCPUs (AMD EPYC).", "phono3py, phonon Boltzmann transport by relaxation times with three-phonon scattering, after a fit of force constants to given forces (16 atoms, 490 q-points): 3.1 min on 16 vCPUs (AMD EPYC).", "Together these used 41 vCPU-hours."]}}